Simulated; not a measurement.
{"formula": "Sr4GaAs4", "space_group": "P4_2/nmc", "property": "relaxed structure and formation energy", "method": {"name": "r²SCAN+rVV10", "program": "dft"}, "notes": ["A learned potential took the relaxation's first steps, and DFT finished it. No distortion of lower symmetry was looked for, except any that an order of spins or orbitals brings, so the crystal may be unstable against one.", "The hull is built from a list of measured and predicted phases of these elements, in the same method. Most of those were relaxed by a learned potential and then loosely by DFT, which in a few left the potential's cell as it was.", "The states at the Fermi level are averaged over about 0.1 eV.", "Our list of phases has no other structure of this formula, so none was compared."], "structure": {"origin_choice": 2, "cell": {"a": 8.95, "c": 6.505}, "sites": [["Sr", "8g", 0.25, 0.0166, 0.5572], ["Ga", "2a", 0.75, 0.25, 0.75], ["As", "8g", 0.25, 0.5165, 0.0423]], "relaxed_in": "r²SCAN+rVV10", "before_relaxation": {"source": "a calculated one from the Alexandria database", "space_group": "P4_2/nmc", "origin_choice": 2, "cell": {"a": 9.042, "c": 6.577}, "sites": [["Sr", "8g", 0.25, 0.0162, 0.5569], ["Ga", "2a", 0.75, 0.25, 0.75], ["As", "8g", 0.25, 0.5158, 0.041]]}}, "values": {"formation_energy_eV_per_atom": -1.187, "energy_above_hull_meV_per_atom": 56, "cohesive_energy_eV_per_atom": 3.75, "band_gap_eV": 0.0, "states_at_fermi_level_per_eV_per_atom": 0.52, "unenhanced_sommerfeld_coefficient_mJ_per_K2_per_mol_of_atoms": 1.24, "density_g_per_cm3": 4.59, "volume_Å3_per_atom": 28.95, "magnetic_order": "none", "dimensions_of_bonding": 3, "is_polar": false, "nearest_neighbours_Å": {"Ga–As": 2.49, "Sr–Ga": 3.11}, "neighbours": {"Sr": "1 Ga at 3.11 Å and 6 As (3 at 3.17, 2 at 3.24 and 1 at 3.36 Å) [SrAs₆ octahedron, angles 75 to 98°]", "Ga": "4 As at 2.49 Å and 4 Sr at 3.11 Å [GaAs₄ tetrahedron, angles 107 to 114°]", "As": "1 Ga at 2.49 Å and 6 Sr (3 at 3.17, 2 at 3.24 and 1 at 3.36 Å)"}, "lowest_mixture_of_other_formulas": [{"formula": "Sr3GaAs3", "space_group": "Pnma", "share_of_atoms": 0.778, "formation_energy_eV_per_atom": -1.228, "structure_is_from": "the Materials Project"}, {"formula": "SrAs", "space_group": "P-62m", "share_of_atoms": 0.222, "formation_energy_eV_per_atom": -1.297, "structure_is_from": "the Materials Project"}], "energy_above_that_mixture_meV_per_atom": 56}, "notes_on_the_results": {"notes": ["Through its 6 As, Sr shares a face with 1 Ga, edges with 12 Sr, and corners with 6 Sr (Sr–As–Sr 168 to 170°) and 3 Ga. Through its 4 As, Ga shares faces with 4 Sr, and corners with 12 Sr.", "The formation energy is relative to fcc Sr (ferromagnetic in r²SCAN+rVV10, unlike the real metal; the moments lower that metal by about 8 meV per Sr atom), α-Ga and grey As.", "No lower state came from starting with parallel or opposed spins."], "on_the_method": {"known_error": "On compounds with a large volume per atom in our tests, it missed measured formation enthalpies by 0.06 eV per atom and volumes by 1.7% on average. Its competing phases and elements may have used any of our builds. Put on one zero, their energies agreed within 0.13 meV per atom in nine of ten, but about one magnetic run in fifty ended in another state."}}, "run_times": {"relaxation_and_ground_state": ["The learned potential PET-MAD, first guess at the structure, which DFT may not use (18 atoms): 14 s on 4 vCPUs (AMD EPYC).", "r²SCAN+rVV10 single point, 2 runs (18 atoms): 24 s (72 k-points, light settings) and 61 s (16 k-points, spin-polarised) on 4 vCPUs (Intel Xeon).", "r²SCAN+rVV10 single point, 8 runs (18 atoms): from 14 s to 31 s (both of those: 72 k-points, spin-polarised, light settings) on 16 vCPUs (Intel Xeon), summing to 2.8 min.", "r²SCAN+rVV10 relaxation (18 atoms, 72 k-points, 5 steps): 34 s on 16 vCPUs (Intel Xeon).", "r²SCAN+rVV10 single point with band energies (18 atoms, 96 k-points, bands at 58 k-points): 31 s on 16 vCPUs (Intel Xeon).", "Together these used 68 vCPU-minutes."]}}